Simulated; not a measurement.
{"defect": "a vacancy of O", "place": "1.1 Å from the electrode's outer plane at interface 1", "stack": "orthorhombic Hf₀.₅Zr₀.₅O₂ between TiN(111) electrodes", "series": ["A vacancy of O (3-fold in the interior), in a stack of orthorhombic Hf₀.₅Zr₀.₅O₂ between TiN(111) electrodes, by its depth", "A vacancy of O at the interface, for orthorhombic Hf₀.₅Zr₀.₅O₂ between electrodes, by the electrode", "A vacancy of O (4-fold in the interior), in a stack of orthorhombic Hf₀.₅Zr₀.₅O₂ between TiN(111) electrodes, by its depth"], "model": "The clean cell has 356 atoms and an area of 160 Å², with sides of 15.2 and 10.5 Å. It repeats the electrode and the oxide with no vacuum, so it's a shorted capacitor with two interfaces, whose outer planes of metal are 17.9 Å apart. The electrode is 7 atomic planes of rock-salt TiN(111), ending in Ti. It's strained by +1.6% and +1.3% in the plane, to fit the oxide, which has r²SCAN's lattice. The oxide has its exact formula, with no further oxygen for the electrode. Its interior is polarised across the layers, from interface 2 towards interface 1, and its planes of Hf and Zr alternate. From interface 1 to 2, its planes of 12 cations have 12, 24, 24, 24, 24, 24 and 12 O atoms before, between and after them. The learned potential PET-MAD annealed its faces from 2200 K, with springs that kept the electrode whole and the layers from mixing. r²SCAN took the lowest of 3 such stacks, tried 28 local disturbances on it (none of the last round lowered it by over 0.06 eV), and relaxed its atoms and period. It is one model, and a real interface has many structures.", "method": "Plane-wave PAW DFT, with waves that fade out about a cutoff of 510 eV and end at 561, a shifted 2×2×1 k-mesh and 0.2 eV of Gaussian smearing, extrapolated to none. The meta-GGA r²SCAN relaxed all the atoms. The screened hybrid HSE06, the meta-GGA LAK and the GGA PBEsol are single points on its structures. Each functional's last run had a search for lower electronic states, and a free spin unless a note says otherwise. A hybrid gives the oxide the widest gap of these, and is the least suited to the metal. The learned potential PET-MAD relaxed 13 starts at this site. r²SCAN relaxed 3 of the resulting forms. Before r²SCAN's lowest form was chosen, another learned potential relaxed 64 distortions of the best so far, and r²SCAN relaxed 2 of the new forms that it gave. The lattice is the clean stack's. Every formation energy includes r²SCAN's step to a 4×4×1 mesh, which is +0.00 eV. The oxide's band edges are its bulk's in the same functional, lined up by the potential at its inner atoms. The cell is neutral, so any charge on the defect comes from the electrodes, whose Fermi level sets it. Every value is for this cell's 6.3 × 10¹³ defects per cm², with no correction to a lone defect. Inside the oxide that density favours smaller charges, lowers a positive defect's levels and raises a negative one's. No value has vibrations or temperature.", "known_errors": "Against 10 measured barriers for electrons, in stacks with stoichiometric interfaces, HSE06 was 1.34 eV off on average (42% of their size), mostly too low. That failed our check, as it did no better between like cases than predicting no change. Against 8 measured barriers for electrons, in stacks with oxidised interfaces, HSE06 was 0.80 eV off on average (25% of their size), mostly too low. That failed our check, as it did no better between like cases than predicting no change. A defect's shift of the barrier had the measured sign in 9 of 9 cases in HSE06, as a median over sites, though 7 of those medians were under 0.1 eV. No formation energy or size of a shift was checked. Where this model's barriers differ from a real gate's, a defect inside the oxide can take another charge there, and its energy differs by about its charge times that. In r²SCAN, doubling the cell's area (at one k-point) lowered the formation energies of charged defects inside the oxide by 0.07 to 0.21 eV in HfO₂ (four cases, averaging 3.5% of their mean size) and by 0.4 to 0.5 eV in SiO₂ (three, 23%). It moved two in amorphous Al₂O₃ by −0.1 and +0.7 eV, the second of which had rebuilt the small cell's glass, and two at an interface by up to 0.06 eV. A harder search, from other random starts, agreed within 0.02 eV in 22 of 23 sampled cases, and lowered one O vacancy in a glass by 1.4 eV (23%). Both used only PET-MAD. Further starts from another learned potential lowered 5 of 50 cases by over 0.1 eV, by a median of 0.4 eV (19%) and up to 4.8, and the method says whether this case had those. No search annealed, so a lower form can still be missed, above all in a glass.", "notes": ["In HSE06, LAK, r²SCAN and PBEsol the oxide's inner atoms hold a little charge at the Fermi level, in the tails of the electrode's states or in states of their own.", "With a free spin HSE06 makes a false magnet of this electrode (0.10 μB on its average atom), so its values here have no spin."], "conventions": "A formation energy exchanges atoms with O₂ molecules. Edges and peaks count from the Fermi level, and the near atoms' places from the defect, with z rising through the oxide from interface 1 to 2. The barrier runs from the Fermi level to the oxide's conduction edge. The bands' shift fades towards a far electrode because the two are shorted. The barrier's shift follows that of the bands back to the nearer interface, and a positive one raises the electrode's effective work function. A peak is one in the density of Kohn–Sham states on the oxide's atoms near the defect, between −5 and +2.8 eV, and isn't a charge transition level. An orbital of both spins that lay wholly on those atoms would count as two states. The energy of moving this site's O atom elsewhere is the vacancy's formation energy plus that of the O in its new place, in a separate cell with r²SCAN's structure, so the two don't interact. A negative scavenging energy means that the electrode's interior would take it. An O that is added at the interface often takes another's site and pushes that one along it or into the oxide, so its energy depends on this model's structure.", "the_site_in_the_clean_stack_in_r²SCAN": [{"atom": "O142", "bonds_angstrom": ["Zr 2.02", "Ti 2.06", "Ti 2.11", "Ti 2.12"], "bader_charge": -1.37}], "formation_energy_eV": {"HSE06": 5.52, "LAK": 5.58, "r²SCAN": 5.72, "PBEsol": 5.48}, "scavenging_energies_eV": {"between the electrode's inner atoms": {"HSE06": 6.8, "LAK": 7.09, "r²SCAN": 6.87, "PBEsol": 6.58}, "in a vacancy of N that the electrode already has": {"HSE06": 1.14, "LAK": 0.82, "r²SCAN": 0.86, "PBEsol": 0.94}}, "moving_its_O_to_the_nearer_interface_eV": {"HSE06": 0.06, "LAK": -0.25, "r²SCAN": -0.12, "PBEsol": -0.02}, "electron_barrier_of_the_clean_interface_eV": {"HSE06": 0.73, "LAK": 0.5, "r²SCAN": 0.49, "PBEsol": 0.39}, "shift_of_that_barrier_eV": {"HSE06": -0.03, "LAK": -0.02, "r²SCAN": -0.02, "PBEsol": -0.02}, "agreement_of_the_functionals": {"formation_energy": "the same sign in all, with a spread of 0.24 eV, or 4% of its mean size", "shift_of_the_barrier": "within 0.02 eV of zero in some, with a spread of 0.01 eV"}, "relaxed_structure": {"r²SCAN": {"bonds_angstrom": {"Zr158": {"O172": 2.12, "O182": 2.21, "O167": 2.22, "O181": 2.22, "O145": 2.25, "O146": 2.39}, "Ti129": {"N112": 2.03, "N108": 2.04, "N109": 2.08, "O143": 2.12}, "Ti130": {"O141": 2.03, "N113": 2.06, "N109": 2.06, "N110": 2.09, "O145": 2.18}, "Ti133": {"N116": 2.05, "O146": 2.08, "N112": 2.08, "N113": 2.11, "O147": 2.26}}, "distances_across_the_vacancy_angstrom": {"Ti129–Ti133": {"now": 3.0, "clean": 2.96}, "Ti129–Ti130": {"now": 3.09, "clean": 3.06}, "Zr158–Ti130": {"now": 2.96, "clean": 3.1}, "Ti130–Ti133": {"now": 3.09, "clean": 3.1}, "Zr158–Ti133": {"now": 3.22, "clean": 3.28}, "Zr158–Ti129": {"now": 3.95, "clean": 4.02}}, "largest_move_of_a_host_atom_angstrom": {"within 5 Å": 0.1, "beyond": 0.05}, "near_atoms_angstrom": {"Zr158": [0.89, 0.76, 1.54], "Ti130": [0.05, 1.73, -1.13], "Ti129": [-1.44, -0.97, -1.14], "Ti133": [1.56, -0.96, -1.1], "O172": [-0.52, -0.51, 2.47], "N109": [-1.48, 0.82, -2.18], "O146": [2.77, -0.08, 0.33], "N113": [1.53, 0.82, -2.22], "N112": [0.04, -1.79, -2.25], "O145": [1.52, 2.51, 0.28], "O141": [-1.34, 2.7, -0.01], "O143": [-1.32, -2.72, 0.05], "O147": [1.54, -2.76, 0.28], "Zr153": [-2.19, -1.86, 1.67], "O167": [-0.58, 2.1, 2.54], "Ti91": [0.01, -0.06, -3.43], "Ti126": [-2.94, 1.71, -1.01], "O181": [2.0, -0.58, 2.92], "O182": [2.0, 2.03, 2.96], "N108": [-2.99, -1.82, -2.16], "N110": [0.03, 3.5, -2.24], "N116": [3.04, -1.82, -2.23]}}}, "other_minima_without_the_electronic_search": {"r²SCAN": [{"eV_higher": 0.36}, {"eV_higher": 0.71}]}, "electrons": {"HSE06": {"oxide_edges_nearest_the_defect_in_the_clean_stack_eV": {"valence": -4.83, "conduction": 0.73}, "those_edges_as_the_layer_of_defects_shifts_them_eV": {"valence": -4.84, "conduction": 0.72}, "peaks_that_it_adds_in_that_gap": [{"eV": -2.09, "state": "filled", "states_on_the_near_atoms": 0.4, "mostly_on": ["Zr158", "O172"]}, {"eV": 0.32, "state": "empty", "states_on_the_near_atoms": 0.5, "mostly_on": ["Zr158"]}], "bader_electrons_gained_by_the_electrode": 0.83, "bader_charges": {"Zr158": 2.03, "Ti129": 1.33, "Ti130": 1.57, "Ti133": 1.56}, "their_changes_from_the_clean_stack": {"Zr158": -0.63, "Ti129": -0.23, "Ti130": -0.31, "Ti133": -0.26}, "shift_of_the_oxide's_bands_eV_by_distance_from_that_interface": {"4 Å": -0.01, "7 Å": -0.01, "9 Å": -0.01, "12 Å": 0.0, "14 Å": 0.0}}, "LAK": {"oxide_edges_nearest_the_defect_in_the_clean_stack_eV": {"valence": -4.08, "conduction": 0.5}, "those_edges_as_the_layer_of_defects_shifts_them_eV": {"valence": -4.09, "conduction": 0.49}, "peaks_that_it_adds_in_that_gap": [{"eV": -1.76, "state": "filled", "states_on_the_near_atoms": 0.4, "mostly_on": ["Zr158", "O172"]}, {"eV": 0.2, "state": "at the Fermi level", "states_on_the_near_atoms": 0.5, "mostly_on": ["Zr158", "O172"]}], "bader_electrons_gained_by_the_electrode": 0.77, "bader_charges": {"Zr158": 1.95, "Ti129": 1.36, "Ti130": 1.6, "Ti133": 1.58}, "their_changes_from_the_clean_stack": {"Zr158": -0.69, "Ti129": -0.21, "Ti130": -0.29, "Ti133": -0.26}, "spin_on_the_near_atoms_muB": 0.13, "shift_of_the_oxide's_bands_eV_by_distance_from_that_interface": {"4 Å": -0.01, "7 Å": -0.01, "9 Å": -0.01, "12 Å": 0.0, "14 Å": 0.0}}, "r²SCAN": {"oxide_edges_nearest_the_defect_in_the_clean_stack_eV": {"valence": -3.97, "conduction": 0.49}, "those_edges_as_the_layer_of_defects_shifts_them_eV": {"valence": -3.97, "conduction": 0.48}, "peaks_that_it_adds_in_that_gap": [{"eV": -1.65, "state": "filled", "states_on_the_near_atoms": 0.4, "mostly_on": ["Zr158", "O172"]}, {"eV": 0.21, "state": "at the Fermi level", "states_on_the_near_atoms": 0.6, "mostly_on": ["Zr158"]}], "bader_electrons_gained_by_the_electrode": 0.82, "bader_charges": {"Zr158": 1.99, "Ti129": 1.31, "Ti130": 1.53, "Ti133": 1.53}, "their_changes_from_the_clean_stack": {"Zr158": -0.62, "Ti129": -0.23, "Ti130": -0.31, "Ti133": -0.26}, "spin_on_the_near_atoms_muB": 0.08, "shift_of_the_oxide's_bands_eV_by_distance_from_that_interface": {"4 Å": -0.01, "7 Å": -0.01, "9 Å": -0.01, "12 Å": 0.0, "14 Å": 0.0}}, "PBEsol": {"oxide_edges_nearest_the_defect_in_the_clean_stack_eV": {"valence": -3.49, "conduction": 0.39}, "those_edges_as_the_layer_of_defects_shifts_them_eV": {"valence": -3.49, "conduction": 0.38}, "peaks_that_it_adds_in_that_gap": [{"eV": -1.33, "state": "filled", "states_on_the_near_atoms": 0.5, "mostly_on": ["Zr158"]}, {"eV": 0.17, "state": "at the Fermi level", "states_on_the_near_atoms": 0.6, "mostly_on": ["Zr158", "O172"]}], "bader_electrons_gained_by_the_electrode": 0.81, "bader_charges": {"Zr158": 1.96, "Ti129": 1.24, "Ti130": 1.44, "Ti133": 1.44}, "their_changes_from_the_clean_stack": {"Zr158": -0.53, "Ti129": -0.23, "Ti130": -0.31, "Ti133": -0.25}, "spin_on_the_near_atoms_muB": 0.0, "shift_of_the_oxide's_bands_eV_by_distance_from_that_interface": {"4 Å": -0.01, "7 Å": -0.01, "9 Å": -0.01, "12 Å": 0.0, "14 Å": 0.0}}}, "run_times": ["search of the defect's forms with the learned potential PET-MAD, 5 runs (355 to 357 atoms): 161 to 655 s each on 16 vCPUs (AMD EPYC, Intel Xeon).", "relaxation with r²SCAN (356 atoms): 15 s on one H200.", "single point with r²SCAN, 6 runs (355 to 357 atoms): 2,704 to 4,589 s each on 32 vCPUs (AMD EPYC, Intel Xeon).", "relaxation with r²SCAN, 23 runs (355 to 357 atoms): 1,399 to 5,682 s each on 32 vCPUs (AMD EPYC, Intel Xeon).", "relaxations with a learned potential, and not DFT, 5 runs (355 to 357 atoms): 7 to 20 s each on one shared H100.", "single point with r²SCAN, 6 runs (355 to 357 atoms): 122 to 243 s each on one H200.", "single point with HSE06, 7 runs (355 to 357 atoms): 126 to 2,699 s each on one H200.", "single point with LAK, 6 runs (355 to 357 atoms): 4,513 to 6,548 s each on 32 vCPUs (AMD EPYC, Intel Xeon).", "single point with PBEsol, 6 runs (355 to 357 atoms): 561 to 2,177 s each on 32 vCPUs (AMD EPYC, Intel Xeon).", "survey of an interstitial's places with the learned potential PET-MAD, 2 runs (357 atoms): 151 to 595 s each on 16 vCPUs (AMD EPYC, Intel Xeon)."]}